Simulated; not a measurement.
{"formula": "Ca5MgTe6", "space_group": "C2/m", "property": "effective masses", "method": {"name": "r²SCAN+rVV10 without spin–orbit coupling or phonons, as the bare bands' conductivity masses, averaged over each edge's carriers at 300 K", "program": "The DFT code and BoltzTraP2 26.3.1", "known_error": "In our tests against HSE06 with spin–orbit coupling, r²SCAN's mean masses were 8% off for the electrons of 12 semiconductors and 13% off for the holes of nine, which were mostly too light."}, "notes": ["A carrier's mass is the harmonic mean over directions.", "The distance to the next band is the least at one k-point, among the states within 0.1 eV of the edge.", "Spin–orbit coupling on its heavy atoms can change the masses markedly.", "Coordinates of k are in the reciprocal axes of the conventional cell.", "The remaining notes are on the crystal's structure and ground state.", "The gap in r²SCAN+rVV10 is typically 20 to 30% too narrow, by our tests.", "With spin–orbit coupling a gap in r²SCAN+rVV10 is usually too narrow, so it needn't be nearer the real one than the gap without."], "values": {"electron_mass_mₑ": 0.38, "electron_masses_by_direction_mₑ": {"at 7° from [10−1]": 0.37, "at 7° from [101]": 0.38, "along b": 0.39}, "electron_density_of_states_mass_mₑ": 0.95, "effective_density_of_conduction_states_at_300_K_per_cm3": 2.3e+19, "conduction_bottom_at": "zone-boundary point k = (0.5, 0.5, −0.5)", "distance_to_the_next_conduction_band_eV": 0.53, "hole_mass_mₑ": 0.64, "hole_masses_by_direction_mₑ": {"at 3° from [101]": 0.61, "at 3° from [10−1]": 0.65, "along b": 0.66}, "hole_density_of_states_mass_mₑ": 1.0, "effective_density_of_valence_states_at_300_K_per_cm3": 2.5e+19, "valence_top_at": "Γ", "distance_to_the_next_valence_band_eV": 0.0}, "structure": {"cell": {"a": 7.693, "b": 13.328, "c": 7.691, "beta": 109.49}, "sites": [["Ca", "2a", 0, 0, 0], ["Ca", "4g", 0, 0.3307, 0], ["Ca", "4h", 0, 0.166, 0.5], ["Mg", "2d", 0, 0.5, 0.5], ["Te", "4i", 0.2592, 0, 0.7438], ["Te", "8j", 0.2425, 0.3384, 0.7435]], "relaxed_in": "r²SCAN+rVV10", "starting_structure": "a calculated one from the Alexandria database"}, "ground_state": {"method": "r²SCAN+rVV10", "program": "dft", "energy_above_hull_meV_per_atom": 21, "magnetic_order": "none"}, "run_times": {"this_property": ["r²SCAN+rVV10 single point with band energies, 6 runs (12 atoms, 3×3×3 k-mesh): from 10 s (bands at 52 k-points) to 25 s (bands at 281 k-points) on 16 vCPUs (AMD EPYC), summing to 1.9 min.", "BoltzTraP2, band interpolation and Boltzmann transport (12 atoms, 5 bands, 754 irreducible k-points): 32 s on 4 vCPUs (AMD EPYC).", "Together these used 33 vCPU-minutes."]}}